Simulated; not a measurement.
{"film": "amorphous InGaZnO₄ (cooled at 270 K/ps)", "defect": "one H in an oxygen vacancy", "method": "Plane-wave PAW DFT in VASP 6.6.1, with the potentials In_d, Ga_d_GW, Zn, O and H, at 450 eV, in a periodic amorphous cell of about 72 metal atoms, made self-consistent at the one k-point (¼, ¼, ¼). Each run begins with a rough one in PBEsol, which in a charged cell gives a BRMIX warning, as it starts from neutral atoms. Every run is a single point at a structure that r²SCAN relaxed in our DFT code, in a cell that a learned potential had quenched. A defect's structure is a minimum from a search about one site. It needn't be the lowest there, nor its charge the stable one. The cell has one defect for about 100 O, and a uniform background cancels any charge. Its O are matched to the perfect film's by the least movement, which also names any vacant site, and a distance from the defect is from the nearest of that site and its H. r²SCAN and LAK are meta-GGAs, and HSE06 is a screened hybrid. A quadrupole coupling, as NMR sees it, is C_Q = eQV_zz/h, where V_zz is the largest principal value in size of the electric field gradient at the nucleus, with the atoms at rest and no spin. η is that tensor's asymmetry, from 0 to 1, and near 1 the sign of C_Q means little. Q is 2.85783 for ²H, −25.58 for ¹⁷O, 772 for ¹¹⁵In, 107 for ⁷¹Ga and 122 for ⁶⁷Zn, in mb (Pyykkö, Mol. Phys. 116, 1328, 2018), the last good to 8%. The cores are frozen, so their polarisation is left out. The atoms described are any H, any hydroxyl's O, the nearest metal to any H on metal and, where electrons are trapped, the nearby metal or pair of metals whose spheres gain most s electrons in r²SCAN. Beside an H, those must also match the metals that hold the electrons in our DFT code. If that leaves no O or no metal, the most changed one is added, which is that within 4 Å whose 1s level the defect moves most, up or down. In, Ga and Zn count as bonded to O within 2.65, 2.35 and 2.5 Å, and to H within 2.45, 2.2 and 2.25, and H to O within 1.3.", "film's_making": "The film is modelled by 8 cubic, periodic and stoichiometric cells of 168 atoms, with no surface and no hydrogen of their own. A learned potential cooled each from a melt, at 270 K/ps from 1,900 to 700 K, at no pressure. r²SCAN relaxed the cells to zero pressure, though a cube keeps a shear stress of about 1 GPa, and aged them: it put a vacancy (neutral, and +2) or a proton at each O, or a hydride beside each metal atom, relaxed, undid that and relaxed again, and kept any form that was over 0.04 eV lower with no O–O or metal–metal bond. A wider search can still find lower ones. A sputtered or ALD film isn't made so, and its structure may differ.", "known_errors": "Against PySCF's r²SCAN with all electrons in 11 small molecules, the gradients at In, Ga and Zn were on average 10 to 12% too small with the usual potentials, and 2 to 4% with semicore ones, which free the next s and p shells. With either they were about 4% too small at O, and 3% too large at H. In four cells of amorphous InGaZnO₄, semicore potentials raised In's by 10%, Ga's by 9% and Zn's by 4%. No value here is corrected for that. In five defects' cells with the usual potentials, a cutoff of 600 eV or four k-points moved an element's in r²SCAN by under 1% on average. No larger cell was tried, and no second code has repeated a film.", "lab_check": "Against seven measured couplings of Zn, Ga and O in crystalline oxides and hydroxides, r²SCAN's median miss was 20%, which misses our bar of 15%, LAK's 20% and HSE06's 18%. r²SCAN's were 20 to 26% too small at three Ga, 43% at the one Zn, and up to 17% too large at three O. With semicore potentials, which we tried afterwards, its median miss was 18%. We found none at In or H, or in a film.", "series": "Quadrupole couplings: single H atoms in oxygen vacancies in amorphous InGaZnO₄ (cooled at 270 K/ps)", "cell": {"name": "cell 8, site 107", "atoms_with_no_defect": "In24 Ga24 Zn24 O96", "side_Å": 12.96, "film's_density_g/cm³": 5.75}, "charge": "−1", "hydrogen_is": "H on metal", "metals_about_the_vacant_site_in_the_perfect_film": "GaZn3", "atoms_within_4_Å_of_the_defect_or_described_below,_by_their_numbers_in_this_cell,_xyz_in_Å": "the vacant site: 1.62 -0.18 1.34; H 167: 0.00 0.00 0.00; Zn 69: -0.82 -1.00 0.86; Ga 46: 1.62 1.33 2.13; Zn 56: 3.25 0.17 0.59; Zn 51: 0.92 1.50 -0.67; Zn 60: 1.35 -1.45 2.81; O 152: 0.46 0.25 3.11; O 140: 1.02 0.29 -2.19; O 102: 1.78 -2.65 1.28; O 75: 0.39 2.35 1.15; O 115: -2.66 -0.97 0.24; O 126: 3.26 -1.29 -0.78; O 83: 2.95 1.75 -0.53; O 145: 4.66 -0.20 1.80; O 90: -0.56 -2.31 2.22; O 77: -0.99 -2.49 -1.79; In 2: -2.43 -1.01 -1.88; O 120: 2.71 2.50 3.08; Ga 36: 3.12 -2.97 0.06; Ga 24: 2.52 -0.74 -2.38; O 111: 2.82 0.28 4.79; O 79: 0.45 3.45 -1.31; O 88: 2.07 -2.39 4.34; Zn 49: 0.18 1.08 -3.65; In 18: -3.83 0.69 0.36; O 76: -3.40 0.94 -1.85; Ga 34: 0.47 -3.99 1.65", "about_this_form": ["In r²SCAN this form's highest filled level lies over the conduction edge or within 0.3 eV of it, so in a larger cell the band may take its electrons.", "Its H is bonded as at charge +1, and metals nearby trap the two further electrons. Except in Ga-rich films with no In, such forms nearly always lie over their site's form at +1 in HSE06, even with the Fermi level at the conduction edge.", "The film doesn't go back once this defect is undone, so its changes include a lasting rearrangement."], "nuclei": [{"nucleus": "²H of atom 167", "is": "an H on metal", "neighbours_(and_how_many_O_each_metal_has)": "Zn at 1.55 Å (2 O), Zn at 1.88 Å (4 O); nearest O at 2.43 and 2.64 Å", "C_Q_MHz": {"r²SCAN": 0.092, "LAK": 0.095, "HSE06": 0.095}, "η": {"r²SCAN": 0.02, "LAK": 0.03, "HSE06": 0.02}}, {"nucleus": "¹⁷O of atom 140", "is": "the most changed O within 4 Å", "neighbours_(and_how_many_O_each_metal_has)": "Ga at 1.84 Å (4 O), Zn at 1.86 Å (4 O), Zn at 1.94 Å (4 O)", "from_the_defect_Å": 2.43, "in_the_perfect_film": "Ga at 1.87 Å (4 O), Zn at 1.92 Å (4 O), Zn at 1.93 Å (4 O)", "moved_from_there_Å": 0.23, "in_the_perfect_film_in_r²SCAN": {"C_Q_MHz": 4.22, "η": 0.52}, "C_Q_MHz": {"r²SCAN": 5.04, "LAK": 4.76, "HSE06": 5.14}, "η": {"r²SCAN": 0.46, "LAK": 0.48, "HSE06": 0.48}}, {"nucleus": "⁶⁷Zn of atom 69", "is": "the nearest metal to an H on metal", "neighbours": "O at 1.91 and 1.94 Å; H at 1.55 Å; nearest metal Zn at 2.95 Å", "from_the_defect_Å": 1.55, "in_the_perfect_film": "O at 1.96, 1.99, 2.08 and 2.10 Å; nearest metal Zn at 2.83 Å", "moved_from_there_Å": 0.92, "in_the_perfect_film_in_r²SCAN": {"C_Q_MHz": -22.0, "η": 0.32}, "C_Q_MHz": {"r²SCAN": 53.5, "LAK": 54.1, "HSE06": 54.3}, "η": {"r²SCAN": 0.43, "LAK": 0.43, "HSE06": 0.46}}, {"nucleus": "⁷¹Ga of atom 46", "is": "a metal with a share of the trapped electrons", "neighbours": "O at 1.86, 1.86 and 1.87 Å; nearest metal Zn at 2.53 Å", "from_the_defect_Å": 1.71, "in_the_perfect_film": "O at 1.84, 1.84, 1.85 and 1.89 Å; nearest metal Zn at 2.76 Å", "moved_from_there_Å": 0.41, "s_electrons_gained_in_r²SCAN": 0.09, "in_the_perfect_film_in_r²SCAN": {"C_Q_MHz": 17.6, "η": 0.15}, "C_Q_MHz": {"r²SCAN": 6.4, "LAK": 6.0, "HSE06": 6.6}, "η": {"r²SCAN": 0.98, "LAK": 0.83, "HSE06": 0.64}}, {"nucleus": "⁶⁷Zn of atom 56", "is": "a metal with a share of the trapped electrons", "neighbours": "O at 1.90, 1.96 and 2.00 Å; nearest metal Ga at 2.53 Å", "from_the_defect_Å": 1.83, "in_the_perfect_film": "O at 1.88, 1.92, 1.99 and 2.04 Å; nearest metal Zn at 3.08 Å", "moved_from_there_Å": 0.23, "s_electrons_gained_in_r²SCAN": 0.07, "in_the_perfect_film_in_r²SCAN": {"C_Q_MHz": -16.2, "η": 0.84}, "C_Q_MHz": {"r²SCAN": 22.1, "LAK": 21.8, "HSE06": 21.2}, "η": {"r²SCAN": 0.74, "LAK": 0.74, "HSE06": 0.82}}], "other_atoms_within_4_Å": {"columns": "the atom (and its neighbours), its distance from the defect in Å, C_Q in MHz in the perfect film in r²SCAN, the same here in r²SCAN, LAK and HSE06, and η here in r²SCAN", "rows": ["Zn 51 (4 O and 1 H, was 4 O) 1.88 20.7 -21.2 -21.6 -21.9 0.56", "Zn 60 (4 O) 1.96 -23.6 29.5 30.0 29.2 0.40", "O 152 (InGaZn) 2.16 4.84 5.49 5.09 5.53 0.70", "O 102 (Ga2Zn) 2.48 4.60 5.43 5.03 5.59 0.59", "O 75 (Ga2Zn) 2.64 4.25 -4.50 -4.22 -4.65 0.71", "O 115 (In2Zn) 2.84 5.88 3.58 3.23 3.82 0.72", "O 126 (Ga2Zn) 2.90 4.35 4.89 4.47 5.15 0.77", "O 83 (GaZn2) 3.00 4.55 -4.40 -4.06 -4.57 0.70", "O 145 (In2Zn) 3.08 4.34 4.74 4.29 4.96 0.04", "O 90 (Ga2Zn2) 3.17 -2.94 3.21 3.05 3.35 0.51", "O 77 (InGaZn) 3.22 4.32 4.20 3.86 4.40 0.76", "In 2 (5 O) 3.24 77 -141 -140 -150 0.52", "O 120 (InGa2) 3.38 5.32 5.20 4.89 5.29 0.21", "Ga 36 (4 O) 3.42 -17.5 20.5 20.5 21.0 0.54", "Ga 24 (4 O) 3.55 -10.5 -12.8 -12.9 -13.4 0.98", "O 111 (InGa2) 3.68 4.62 4.38 4.15 4.54 0.35", "O 79 (Ga2Zn) 3.71 3.38 3.63 3.36 3.80 0.77", "O 88 (In2GaZn) 3.76 2.82 2.21 2.09 2.30 0.61", "Zn 49 (4 O) 3.81 26.4 30.7 31.3 31.0 0.80", "In 18 (5 O) 3.90 212 -235 -232 -249 0.90", "O 76 (In4, was In4Zn) 3.99 3.94 5.03 4.55 5.40 0.18", "Ga 34 (5 O) 3.99 16.0 14.8 14.7 15.5 0.87"]}, "run_times": ["r²SCAN ground state, with core levels and field gradients, in VASP, 2 runs (168 atoms): 765 to 935 s each on 16 vCPUs (AMD EPYC, Intel Xeon).", "LAK ground state, with core levels and field gradients, in VASP (168 atoms): 773 s on 16 vCPUs (AMD EPYC).", "HSE06 ground state, with core levels and field gradients, in VASP (168 atoms): 3,746 s on 16 vCPUs (AMD EPYC)."]}